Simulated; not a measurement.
{"formula": "HfS2", "space_group": "P-3m1", "property": "a dopant's or impurity's charge states, levels and formation energy", "of": {"defect": "Br on S's site"}, "series": ["Guests on S's site in HfS2 (P-3m1)", "Br on S's site in different crystals"], "results": {"r²SCAN+rVV10": {"method": {"name": "r²SCAN+rVV10 supercell at one k-point, searched from several starting structures in PBEsol, corrected for its size, and set against HSE06's band edges, with the energies of the states that are stable or nearly so from a larger supercell of 108 atoms at four k-points", "program": "VASP 6.6.1 for the supercells and the alignment of the band edges, and our DFT code for the host's permittivities, gap in HSE06 and competing phases, with our own scripts for the search, the relaxations and the size correction", "known_error": "As it's run here, 16 levels of single donors were 0.12 eV from measured ones on average, or 39% of their mean depth. It gave no value for 4 more, which may be the harder ones. The tests of the method as it's run here weren't blind: the calculation, and our rules for which values count, were refined after results on those cases had been seen, though nothing was fitted to them. With earlier builds and no larger supercell, a blind test missed our pass mark on 20 donors, whose depths were 0.15 eV from measured ones on average (75% of the mean depth). Formation energies were checked only for 8 interstitial 3d metals in Si, and were 0.43 eV (16%) from measured ones on average, and mostly too low.", "formation_energies": "They are VASP's, all raised by 0.03 eV, which is our DFT code's difference from it on single points at a charge of +1, each with its own elements. That is because VASP's PAW files here are lighter."}, "values": {"host_band_gap_in_HSE06_eV": 1.85, "stable_charges": [1, 0], "further_charges_may_be_stable": true, "transition_levels": [{"charges": "+1/0", "rests_on": "a hydrogen-like model with r²SCAN's band mass", "above_valence_band_eV": 1.83, "below_conduction_band_eV": 0.02, "kind": "shallow donor"}], "formation_energy_with_fermi_level_at_valence_band_top_eV": {"+1": -1.41, "0": 0.42}, "formation_energy_with_fermi_level_in_mid_gap_eV": -0.48, "growth_for_these_energies": {"favours_the_defect": "most", "chemical_potentials_from_elements_at_0_K_eV": {"Br": -1.53, "S": -1.85}, "in_equilibrium_with": ["solid HfBr₄ (structure by analogy)", "solid Hf₅S₈ (structure by analogy)"]}}, "bader_charges": {"method": "Bader's partition of r²SCAN+rVV10's density in our DFT code, on VASP's structures and spins, in units of e. They are usually much smaller than formal charges.", "by_the_cell's_charge": {"+1": {"guest": -0.63, "atom_that_it_replaces": -1.12, "nearest_neighbours": [{"element": "Hf", "count": 3, "mean_charge": 2.24, "in_the_perfect_crystal": 2.25}]}}}, "second_code": {"method": "Our DFT code repeated the stable states in r²SCAN+rVV10 as single points on VASP's structures and spins, with its own PAW files and its own energies of the elements. It then searched each for a lower electronic state, with the spin free and the atoms held. The structures, the band edges, any change in a larger supercell and any hydrogen-like estimate are taken from the first calculation, so those aren't checked.", "formation_energy_from_the_elements_in_mid_gap": {"VASP_eV": -0.19, "dft_eV": -0.17, "difference_as_percent": 13.0}, "search_by_charge": {"+1": "It found no state more than 0.05 eV lower."}}}, "HSE06": {"method": {"name": "HSE06 supercell at one k-point, with the atoms relaxed from where r²SCAN+rVV10 left them after a search in PBEsol, and corrected for its size, with r²SCAN+rVV10's changes of energy in a larger supercell of 108 atoms at four k-points", "program": "Our DFT code, after the semilocal runs in VASP 6.6.1, with our own scripts for the search, the relaxations and the size correction", "known_error": "As it's run here, 19 levels of single donors were 0.10 eV from measured ones on average, or 32% of their mean depth. It gave no value for 1 more, which may be the harder ones. The tests of the method as it's run here weren't blind: the calculation, and our rules for which values count, were refined after results on those cases had been seen, though nothing was fitted to them. With an earlier build of VASP, no larger supercell and the atoms held, a blind test missed our pass mark on 20 donors, whose depths were 0.13 eV from measured ones on average (59% of the mean depth)."}, "values": {"host_band_gap_eV": 1.86, "stable_charges": [1, 0], "further_charges_may_be_stable": true, "transition_levels": [{"charges": "+1/0", "above_valence_band_eV": 1.72, "below_conduction_band_eV": 0.14, "doubt": "One of its states may have a widely spread carrier, so it is less sure"}]}}, "DD-RSH-CAM": {"method": {"name": "DD-RSH-CAM supercell at one k-point, with the atoms relaxed from where r²SCAN+rVV10 left them after a search in PBEsol, and corrected for its size, with r²SCAN+rVV10's changes of energy in a larger supercell of 108 atoms at four k-points", "program": "Our DFT code, after the semilocal runs in VASP 6.6.1, with our own scripts for the search, the relaxations and the size correction", "known_error": "As it's run here, 20 levels of single donors were 0.15 eV from measured ones on average, or 50% of their mean depth, and mostly too deep. The tests of the method as it's run here weren't blind: the calculation, and our rules for which values count, were refined after results on those cases had been seen, though nothing was fitted to them. With an earlier build of VASP, no larger supercell and the atoms held, a blind test missed our pass mark on 17 donors, whose depths were 0.19 eV from measured ones on average (79% of the mean depth)."}, "values": {"stable_charges": null, "transition_levels": null}}}, "agreement": "The functionals r²SCAN+rVV10 and HSE06 agree that this defect can turn positive (a donor level), and that it is stable at a charge of +1 and 0. A level counts here however deep it is, and needn't dope the crystal. Further charges may be stable in each. The defect has no settled list of charges in DD-RSH-CAM. The one level that can be compared is (+1/0): r²SCAN+rVV10 and HSE06 put it 99% and 92% of the way up their gaps, and differ by 7% of the gap. In r²SCAN+rVV10 it is taken as shallow, with a hydrogen-like model's depth. Levels that aren't settled in DD-RSH-CAM are left out of this comparison, and may differ more. These results aren't independent: the hybrids start from r²SCAN+rVV10's structures and spins, or from each other's, and try no other charge, and r²SCAN+rVV10 takes HSE06's band edges.", "formation_energy_from_the_elements_in_mid_gap": {"about": "The guest comes from its element at 0 K, and any atom that it replaces returns to its own, so no compound limits their chemical potentials. The Fermi level is in the middle of HSE06's gap, and each method has its own lowest charge there. The elements have r²SCAN's structures and magnetic orders in each method, but for weak moments and moves worth under 0.05 eV, and any change that r²SCAN found in a larger supercell is added in each. Unless it's noted otherwise, the r²SCAN and rev-vdW-DF2 values are VASP's, shifted by our DFT code's difference from it on single points in r²SCAN. The HSE06 value comes from the same code and supercells as its levels, with no dispersion forces. The rev-vdW-DF2 value comes from single points in VASP on r²SCAN's structures and spins, at each charge within 0.5 eV of the lowest in r²SCAN. HSE06's and rev-vdW-DF2's formation energies haven't been checked against measurements.", "r²SCAN+rVV10": {"program": "VASP, shifted towards our DFT code", "charge": 1, "energy_eV": -0.17}, "HSE06": {"program": "our DFT code", "charge": 1, "energy_eV": -0.18, "by_charge_with_fermi_level_at_valence_band_top_eV": {"+1": -1.11, "0": 0.6}}, "rev-vdW-DF2": {"program": "VASP, shifted towards our DFT code", "charge": 1, "energy_eV": -0.12}, "agreement": {"on_the_sign": "they agree", "spread_eV": 0.06, "spread_as_percent_of_the_mean_size": 38}}, "explaining_quantities": {"about": "These are for the first supercell, and the charges that came out stable, except those whose energy is only an estimate. Each functional relaxes from the last one's structure, and stops once it's predicted to gain under 8 meV more (16 in r²SCAN, after its first step), so distances may be a few hundredths of an Å off its own minimum, or still the last one's. One k-point can split bonds that should be equal, by as much as 6% for a soft centre in a narrow gap, and so a splitting of that size doesn't show a real distortion. A guest's move off its site may be false too. Orbitals are Kohn–Sham ones at the supercell's one k-point, which misses the band edges, and count from that functional's own valence-band top with no correction for the cell's charge, so they aren't transition levels. The nearest atoms needn't all be bonded.", "host_band_edges_on_r²SCAN+rVV10's_structure_with_the_mean_potentials_aligned": {"r²SCAN+rVV10": {"valence_band_top_eV": 0.0, "conduction_band_bottom_eV": 1.35}, "HSE06": {"valence_band_top_eV": -0.3, "conduction_band_bottom_eV": 1.55}}, "host_static_permittivity_in_r²SCAN_principal_values": [5.4, 35.5, 35.5], "r²SCAN+rVV10": {"moments_and_shares": "within VASP's atomic spheres", "nearest_atoms_of_the_replaced_atom_Å": {"Hf": [2.54, 2.54, 2.54]}, "by_charge": {"+1": {"no_atom_moved_in_this_functional": true, "nearest_atoms_Å": {"Hf": [2.8, 2.8, 2.81]}, "guest_off_its_site_Å": 0.18, "largest_move_of_a_host_atom_Å": 0.17, "the_cell's_moment_μB": 0, "highest_filled_orbital": {"eV": -0.29, "percent_on_the_guest": 1}, "lowest_empty_orbital": {"eV": 1.29, "percent_on_the_guest": 1}}}}, "HSE06": {"moments_and_shares": "Hirshfeld's and Voronoi's, in our DFT code", "nearest_atoms_of_the_replaced_atom_Å": {"Hf": [2.54, 2.54, 2.54]}, "by_charge": {"+1": {"nearest_atoms_Å": {"Hf": [2.79, 2.79, 2.8]}, "guest_off_its_site_Å": 0.16, "largest_move_of_a_host_atom_Å": 0.17, "the_cell's_moment_μB": 0, "highest_filled_orbital": {"eV": -0.31, "percent_on_the_guest": 1}, "lowest_empty_orbital": {"eV": 1.81, "percent_on_the_guest": 1}}, "0": {"nearest_atoms_Å": {"Hf": [2.8, 2.8, 2.8]}, "guest_off_its_site_Å": 0.16, "largest_move_of_a_host_atom_Å": 0.16, "the_cell's_moment_μB": 1, "moment_on_the_guest_μB": 0.01, "highest_filled_orbital": {"eV": 1.7, "percent_on_the_guest": 1}, "lowest_empty_orbital": {"eV": 2.08, "percent_on_the_guest": 0}}}}, "DD-RSH-CAM": {"moments_and_shares": "Hirshfeld's and Voronoi's, in our DFT code", "nearest_atoms_of_the_replaced_atom_Å": {"Hf": [2.54, 2.54, 2.54]}, "by_charge": {"+1": {"is_settled": false, "no_atom_moved_in_this_functional": true, "nearest_atoms_Å": {"Hf": [2.8, 2.8, 2.82]}, "guest_off_its_site_Å": 0.18, "largest_move_of_a_host_atom_Å": 0.17, "the_cell's_moment_μB": 0, "highest_filled_orbital": {"eV": -0.31, "percent_on_the_guest": 1}, "lowest_empty_orbital": {"eV": 2.02, "percent_on_the_guest": 1}}, "0": {"is_settled": false, "no_atom_moved_in_this_functional": true, "nearest_atoms_Å": {"Hf": [2.8, 2.8, 2.81]}, "guest_off_its_site_Å": 0.16, "largest_move_of_a_host_atom_Å": 0.17, "the_cell's_moment_μB": 1, "moment_on_the_guest_μB": 0.01, "highest_filled_orbital": {"eV": 1.67, "percent_on_the_guest": 1}, "lowest_empty_orbital": {"eV": 2.29, "percent_on_the_guest": 0}}}}}, "structure": {"host": {"relaxed_in": "r²SCAN+rVV10", "relaxed_by": "our DFT code", "cell": {"a": 3.63, "c": 5.88}, "sites": [["Hf", "1a", 0, 0, 0], ["S", "2d", "1/3", "2/3", 0.2446]], "starting_structure": "a calculated one from the Materials Project"}, "defect_in_r²SCAN+rVV10": {"supercell_vectors_Å": [[10.891, 0.0, 0.0], [5.446, 9.432, 0.0], [0.0, 0.0, 11.76]], "the_16_nearest_atoms_from_the_guest_by_charge_Å": {"+1": [["Hf", 0.0, -2.2, -1.72], ["Hf", -1.91, 1.11, -1.72], ["Hf", 1.92, 1.11, -1.72], ["S", 0.0, 2.1, 2.85], ["S", -1.82, -1.05, 2.86], ["S", 1.82, -1.05, 2.86], ["S", -1.8, -3.12, -0.2], ["S", -3.6, 0.0, -0.2], ["S", 1.8, -3.13, -0.2], ["S", 3.61, 0.01, -0.2], ["S", 1.81, 3.12, -0.2], ["S", -1.82, 3.12, -0.2], ["S", 0.01, 2.07, -3.03], ["S", 1.79, -1.03, -3.04], ["S", -1.8, -1.04, -3.05], ["Hf", 3.64, -2.1, -1.63]]}}}, "notes": {"on all the methods": ["Charges from +1 to −1 were calculated, in a supercell of 54 atoms whose images lie 10.9 Å apart. There, at one mean-value k-point, away from Γ, VASP relaxed 26 defect structures with PBEsol, and then, with r²SCAN+rVV10, the best at each charge that the defect held. A relaxation stops, often at its first step in the second functional, once it is predicted to gain under 4 meV more in the first or 8 meV in the second (16 after its first step), and that gain is counted. One that runs out of steps may have up to 50 meV left. The size correction (after Kumagai and Oba) uses a static permittivity of 5 to 36 by axis. Of the structures in PBEsol, 16 began from random distortions, at charges of +1 and 0, and one of these came to no usable end. Where PBEsol left other forms near the best there, the lowest few were relaxed in r²SCAN+rVV10 too. That stage found no clearly lower state that is counted.", "Every value leaves out spin–orbit coupling, which in r²SCAN+rVV10 hardly changes the host's gap.", "The host was relaxed with its symmetry kept. On a coarser k-mesh that both codes took, VASP's gap with the supercell's PAW files differs from our DFT code's in HSE06 by −0.019 eV (−1.0%), and in DD-RSH-CAM by −0.070 eV (−3.4%). The conduction-band bottom is set by our DFT code's gap, so depths below it from VASP's cells would change by as much against VASP's own.", "DD-RSH-CAM's share of exact exchange comes from the electronic permittivity in r²SCAN, and wasn't made self-consistent. Fitted to the screening in the random-phase approximation on r²SCAN's bands, its inverse range is 1.31 Å⁻¹.", "The search can still miss a lower structure. In 91 settled defects of a random sample, twelve further random starting structures at each charge that they held lowered the least energy at some Fermi level by over 0.1 eV in 11, in r²SCAN's first supercell. The median of those falls was 0.4 eV (17% of the gap), and the largest 1.9 eV. Counting unstable charges too, 27 of 424 states fell by over 0.1 eV. This record's values include no such further random structures.", "To scale any error here, 0.1 eV is 5.4% of this crystal's gap in HSE06. The tests and other runs of ours that the methods' notes cite mostly used earlier builds of the programs."], "on r²SCAN+rVV10": ["Aligned by the mean electrostatic potential, HSE06's valence-band top lies 0.30 eV below r²SCAN+rVV10's, and its conduction-band bottom 0.20 eV above r²SCAN+rVV10's, whose gap is 1.35 eV with the supercell's settings. Unless it is said below, a deep level stays put while those edges move, so its depth changes by that edge's shift.", "With r²SCAN+rVV10, VASP also relaxed the states that are stable or nearly so in a larger supercell, of 108 atoms whose images lie 13.9 Å apart, and corrected them likewise. That changed their energies by −0.07 eV at +1 and −0.09 eV at 0. In that cell they and the perfect crystal were last relaxed with four k-points in place of one, which by itself changed their energies by up to 0.01 eV, except that a state with a trapped or a widely spread carrier kept one, and takes that change from a state without it. The results include those changes, while the structures are the first cell's. Any other charge takes the change of the nearest one that was repeated. Counting from the valence-band top, the first cell alone gave (+1/0) shallow, about 0.024 eV from the conduction-band bottom by a hydrogen-like model.", "The level (+1/0) is shallow: no deeper state of its electron was found by a search that began in PBEsol, and a hydrogen-like model with a calculated band mass of 0.63 free-electron masses binds it by roughly 0.024 eV.", "At a charge of +1, it has 3 Hf at 2.80 Å, where S had 3 Hf at 2.54 Å.", "At a charge of −1 the extra electrons spread widely from each of the search's usual starting structures that settled in PBEsol, whose conduction band lies too low. So four distorted starting structures were relaxed again at a k-point where that band lies 0.26 eV higher. None gave a settled structure with those electrons localised in the gap. A DX centre isn't ruled out.", "Br₂ is taken as no richer than at 1000 K and 1 bar, and all else is at 0 K. With the Fermi level less than 1.41 eV above the valence-band top its energy is below zero, so it would form until it had pushed the Fermi level back.", "The chemical potentials rest on energies at 0 K in r²SCAN+rVV10, by our DFT code, of the elements, the host and any competing phases, each relaxed within its symmetry and searched for lower magnetic states in small cells. Those phases were picked from lists of known and predicted crystals by earlier calculations and learned potentials' estimates, so one may have been missed. Unmeasured cells that seem to be only the host with a little of the guest weren't counted.", "The potentials depend on a compound of which our lists have no measured structure. If it isn't really so stable, the defect would usually cost less.", "Only the nearest neighbours are listed, so longer bonds may be left out."], "on HSE06": ["Our DFT code then relaxed the perfect cell and two of the defect's structures in HSE06, on the same lattice but without dispersion forces. The perfect cell's atoms moved by up to 0.01 Å, which gained 0.01 eV, and the defect's structures were given the same moves beforehand. The valence-band top and the gap of 1.86 eV are HSE06's by our DFT code for the crystal's own cell, whose atoms were relaxed likewise, but on a k-mesh and with its symmetry kept. That widened the gap by 0.01 eV.", "A carrier is widely spread in the hybrid. Such an electron's level is less sure.", "At each structure's end our DFT code searched for a lower electronic state, with the net spin free. The atoms were held in that search, so it can miss a state that is lower only once they have moved. For the states that count it found none more than 0.03 eV lower.", "With r²SCAN+rVV10, VASP also relaxed the states that are stable or nearly so in a larger supercell, of 108 atoms whose images lie 13.9 Å apart, and corrected them likewise. That changed their energies by −0.07 eV at +1 and −0.09 eV at 0. In that cell they and the perfect crystal were last relaxed with four k-points in place of one, which by itself changed their energies by up to 0.01 eV, except that a state with a trapped or a widely spread carrier kept one, and takes that change from a state without it. HSE06 wasn't run in that cell, and its energies at those charges are given the same changes. Any other charge takes the change of the nearest one that was repeated.", "As the Fermi level rises through the gap, the defect's charge goes from +1 to 0. (+1/0) lies 1.72 eV above the valence-band top and 0.14 eV below the conduction-band bottom. No negative state was found to be stable in the gap.", "Counting from the valence-band top, the study from r²SCAN+rVV10's energies, in HSE06's gap of 1.85 eV on r²SCAN's structure, has (+1/0) shallow, about 0.024 eV from the conduction-band bottom by a hydrogen-like model.", "At a charge of +1, it has 3 Hf at 2.79 Å, where S had 3 Hf at 2.55 Å. At a charge of 0, with one unpaired electron, it has 3 Hf at 2.80 Å, where S had 3 Hf at 2.55 Å.", "The defect's own relaxation in HSE06 gained 0.00 eV at +1 and 0.00 eV at 0. At a charge of 0 a carrier has a wide orbital, which in so small a cell gains up to 0.11 eV too much by exchange with itself, so it may be bound that much less.", "At a charge of −1 the extra electrons spread widely from each of the search's usual starting structures that settled in PBEsol, whose conduction band lies too low. So four distorted starting structures were relaxed again at a k-point where that band lies 0.26 eV higher. None gave a settled structure with those electrons localised in the gap. A DX centre isn't ruled out.", "Only the nearest neighbours are listed, so longer bonds may be left out."], "on DD-RSH-CAM": ["Our DFT code then relaxed the perfect cell and two of the defect's structures in DD-RSH-CAM, on the same lattice but without dispersion forces. The perfect cell's atoms moved by up to 0.01 Å, which gained 0.02 eV, and the defect's structures were given the same moves beforehand. The valence-band top and the gap of 2.07 eV are DD-RSH-CAM's by our DFT code for the crystal's own cell, whose atoms were relaxed likewise, but on a k-mesh and with its symmetry kept. That hardly changed the gap. DD-RSH-CAM's share of exact exchange falls from 100% at short range to 13% at long range, which is the inverse of the crystal's electronic permittivity, and is half way between at 0.4 Å. Where a band edge is made of d levels whose shell isn't full, DD-RSH-CAM's gap can be far too wide: by 1 to 3 eV in the monoxides from MnO to NiO (Liu et al., 2020, J. Phys.: Condens. Matter 32, 015502). In our tests it is 0.7 eV too wide in TiO₂, whose shell is empty, and in LiCoO₂, whose cobalt has no moment, it is 6.5 eV where HSE06 gives 4.2.", "At each structure's end our DFT code searched for a lower electronic state, with the net spin free. The atoms were held in that search, so it can miss a state that is lower only once they have moved. For the states that count it found none more than 0.03 eV lower.", "With r²SCAN+rVV10, VASP also relaxed the states that are stable or nearly so in a larger supercell, of 108 atoms whose images lie 13.9 Å apart, and corrected them likewise. That changed their energies by −0.07 eV at +1 and −0.09 eV at 0. In that cell they and the perfect crystal were last relaxed with four k-points in place of one, which by itself changed their energies by up to 0.01 eV, except that a state with a trapped or a widely spread carrier kept one, and takes that change from a state without it. DD-RSH-CAM wasn't run in that cell, and its energies at those charges are given the same changes. Any other charge takes the change of the nearest one that was repeated.", "Its levels in DD-RSH-CAM aren't settled, since at a charge of 0 a carrier has a wide orbital, which in so small a cell gains up to 0.2 eV too much by exchange with itself.", "Counting from the valence-band top, the study from r²SCAN+rVV10's energies, in HSE06's gap of 1.9 eV, has (+1/0) shallow, about 0.024 eV from the conduction-band bottom by a hydrogen-like model.", "These further numbers aren't settled. By DD-RSH-CAM's own states, at +1 and 0, (+1/0) lies 0.25 eV below the conduction-band bottom. The energy of so spread an electron depends on the cell. At its one k-point, the perfect crystal's lowest empty level lies 0.25 eV above the conduction-band bottom, and the electron gains up to 0.23 eV by exchange with itself."]}, "run_times": ["HSE06 single point, with a search for lower states, in our DFT code (54 atoms): 207 s on 8 vCPUs (AMD EPYC).", "HSE06 relaxation, with a search for lower states, in our DFT code, 3 runs (54 atoms): 173 to 1,281 s each on 8 vCPUs (AMD EPYC, Intel Xeon).", "HSE06 band edges of the host in our DFT code (3 atoms): 7 s on 16 vCPUs (AMD EPYC).", "HSE06 relaxation of the host's own cell in our DFT code (3 atoms): 13 s on 8 vCPUs (Intel Xeon).", "HSE06 band edges of the host in our DFT code (3 atoms): 11 s on 8 vCPUs (AMD EPYC).", "DD-RSH-CAM single point, with a search for lower states, in our DFT code (54 atoms): 289 s on 8 vCPUs (AMD EPYC).", "DD-RSH-CAM relaxation, with a search for lower states, in our DFT code, 3 runs (54 atoms): 166 to 1,456 s each on 8 vCPUs (AMD EPYC, Intel Xeon).", "DD-RSH-CAM band edges of the host in our DFT code (3 atoms): 7 s on 16 vCPUs (AMD EPYC).", "DD-RSH-CAM relaxation of the host's own cell in our DFT code (3 atoms): 11 s on 8 vCPUs (AMD EPYC).", "DD-RSH-CAM band edges of the host in our DFT code (3 atoms): 16 s on 8 vCPUs (Intel Xeon).", "HSE06 single point of a reference in our DFT code, 2 runs (4 to 32 atoms): 9 to 44 s each on 8 vCPUs (AMD EPYC).", "r²SCAN+rVV10 single point, with a search for lower states, in our DFT code, 2 runs (54 atoms): 71 to 132 s each on 8 vCPUs (Intel Xeon).", "r²SCAN+rVV10 single point of a reference in our DFT code, 2 runs (4 to 32 atoms): 5 to 7 s each on 8 vCPUs (AMD EPYC, Intel Xeon)."]}